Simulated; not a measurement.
{"formula": "CoPd5Cu4", "space_group": "P4/mmm", "property": "magnetocrystalline anisotropy and orbital moments", "method": {"name": "r²SCAN with spin–orbit coupling, in the projected form, by second variation, summed by tetrahedra", "program": "dft", "known_error": "On 20 ferromagnetic metals in our tests, given their measured structures and orders, it had the measured easy direction for 16 and the anisotropy constant within a factor of two for 10, but another order can reverse its sign. r²SCAN has no unique form for spins that can tilt. On 60 random magnets with small cells, in the DFT code but with smearing, older PAW data and coarser k-meshes, the spin–orbit part in its multicollinear form, which we trust less, differed from the projected form's by a median of 21%, and had the other sign for 6. In the projected form, second variation came within 10% of self-consistent runs for 56 of the 58 of those that had both."}, "notes": ["The anisotropy field is 2K/M, the magnetic hardness is √(K/μ₀M²), and the bound on the energy product is for a coercivity as large as that field.", "The anisotropy is for 0 K, and includes the dipolar energy. We haven't tested the orbital moments against measurements.", "An element's sites are numbered as they come in the structure.", "The remaining notes are on the crystal's structure and ground state.", "r²SCAN puts the magnetic metals Cr, Fe and Co too low in energy beside many of their compounds, so one that has been made can seem unstable, most of all where that element is among its competing phases.", "r²SCAN can give a metal moments that are too large, or that the real one lacks, and can choose the wrong order."], "caution": "The crystal's structure or ground state is in some doubt; see the notes after the results.", "structure": {"cell": {"a": 2.944, "c": 15.317}, "sites": [["Co", "1a", 0, 0, 0], ["Pd", "1d", 0.5, 0.5, 0.5], ["Pd", "2h", 0.5, 0.5, 0.1019], ["Pd", "2h", 0.5, 0.5, 0.3012], ["Cu", "2g", 0, 0, 0.2031], ["Cu", "2g", 0, 0, 0.4009]], "relaxed_in": "r²SCAN", "starting_structure": "a calculated one from the Alexandria database"}, "values": {"anisotropy_constant_MJ_per_m3": 1.72, "anisotropy_energy_meV_per_magnetic_atom": 1.4, "easy_axis": "c", "direction_is_clear_of_the_k_point_error": true, "anisotropy_field_T": 18, "magnetic_hardness_parameter": 6.07, "bound_on_the_energy_product_kJ_per_m3": 12, "spin_magnetisation_T": 0.24, "orbital_moments_μB": {"spins along c": {"Co": 0.118, "Pd1": 0.002, "Pd2": 0.024, "Pd3": 0.004}, "spins along a": {"Co": 0.08, "Pd1": 0.003, "Pd2": 0.025, "Pd3": 0.004}}}, "ground_state": {"method": "r²SCAN", "program": "dft", "energy_above_hull_meV_per_atom": 17, "magnetic_order": "ferromagnetic", "kind_of_order_is_decided_in_this_method": false}, "notes_on_the_results": {"notes": ["Spin–orbit coupling is added to the collinear state by second variation. In r²SCAN the spin moments within atomic spheres are Co 2.28, Pd2 0.21, Pd3 0.03 μB.", "The easy axis is c. Spins at right angles to it, along a, cost 1.43 meV per magnetic atom more, so K = 1.72 MJ/m³, to within about 0.27 from the k-points and how they are summed.", "In meV per magnetic atom, the energy along a less that along c is made of +1.04 from spin–orbit coupling in second variation with smearing, +0.44 from removing the smearing and −0.06 from the dipolar fields between the atoms (without a sample's shape). Half the change in each element's spin–orbit energy is Co +0.71, Pd +0.26, Cu +0.02. That splits what two elements cause together equally between them, and would add up to the first part if second order were exact.", "Orbital moments are means over a site's atoms, projected on orthogonalised (Löwdin) atomic orbitals, in second variation, and positive where parallel to the atom's spin.", "The dipolar part is summed over the spin density of the run without spin–orbit coupling. It leaves out each atom's field on itself, taking an atom to be all the points that lie nearest to it.", "In its projected form, r²SCAN sees the spin density only along the direction that is being tested, so a tilt of the spins away from that direction has no exchange field.", "By the DFT code's own check, the state without spin–orbit coupling may be unstable. No lower one was sought, and it could have another anisotropy.", "The finest k-mesh has 13,689 points. The directions' energies are summed on it by tetrahedra, which have no smearing but converge more slowly with the k-mesh. The density, the spin and orbital moments and the elements' shares have a Gaussian smearing of 0.1 eV. The PAW data and the cutoff, of 561 eV, are the defaults of the DFT code.", "The remaining notes are on the crystal's structure and ground state.", "The crystal's relaxation moved far from the starting structure.", "The magnetic order is undecided, since the lowest states are too close to rank with confidence.", "The magnetic order is in doubt, since the runs that ranked the orders may have filled the orbitals differently."]}, "run_times": {"this_property": ["r²SCAN single point (10 atoms, 507 k-points, spin-polarised): 28 s on 8 vCPUs (Intel Xeon).", "NumPy and SciPy, dipolar sum over the spin density: 4 s on 8 vCPUs (Intel Xeon).", "r²SCAN single point with force-theorem magnetic anisotropy, continued from the converged state, 2 runs (10 atoms, 507 k-points, spin-polarised): 3.2 min (4,056-point k-mesh for the non-self-consistent bands) and 7.1 min (13,689-point k-mesh for the non-self-consistent bands) on 8 vCPUs (Intel Xeon).", "Together these used 87 vCPU-minutes."]}}